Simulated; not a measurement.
{"formula": "C10Cl8", "space_group": "P2_1/c", "property": "doping limits", "method": {"name": "r²SCAN+rVV10 supercells of the charged native defects, at one k-point, corrected for their size, and set against HSE06's band edges", "program": "VASP 6.6.1, with our DFT code for the band edges and the permittivity, and pydefect 0.10.1 for the correction", "known_error": "Where two crystals' limits differed by 0.75 eV or more, the one with the lower value had reached the higher measured carrier density in 26 of 26 p-type pairs, mostly against three oxides, and 36 of 47 n-type ones, and in wide gaps the limits can be too hopeful by 0.7 eV or more."}, "notes": ["A limit is the Fermi level at which the first of these native defects costs nothing, and says nothing of whether a dopant dissolves or is shallow. The growth may be as rich in Cl as the element is at 0 K, and isn't limited by the hot gas.", "The remaining notes are on the crystal's structure and ground state.", "In a crystal of molecules, the gap in r²SCAN+rVV10 was typically 35 to 45% narrower than by G₀W₀ in our tests."], "caution": "Some of these results are doubtful; see the notes after them.", "values": {"host_band_gap_eV": 2.91, "p_type_limit_above_valence_band_eV": -1.21, "n_type_limit_below_conduction_band_eV": -0.05, "growth_for_these_limits": "the only one that competing phases leave"}, "structure": {"cell": {"a": 9.655, "b": 7.086, "c": 19.317, "beta": 111.02}, "sites": [["C", "4e", 0.0334, 0.1245, 0.2373], ["C", "4e", 0.0578, 0.1752, 0.1162], ["C", "4e", 0.0946, 0.6797, 0.4181], ["C", "4e", 0.1075, 0.1294, 0.316], ["C", "4e", 0.1248, 0.1243, 0.1924], ["C", "4e", 0.1238, 0.6185, 0.3006], ["C", "4e", 0.1855, 0.6376, 0.3769], ["C", "4e", 0.2596, 0.1053, 0.3477], ["C", "4e", 0.277, 0.0723, 0.2267], ["C", "4e", 0.3433, 0.0636, 0.3029], ["Cl", "4e", 0.0176, 0.1822, 0.3759], ["Cl", "4e", 0.1608, 0.2435, 0.5662], ["Cl", "4e", 0.1757, 0.7356, 0.5099], ["Cl", "4e", 0.2454, 0.5694, 0.2563], ["Cl", "4e", 0.3487, 0.1178, 0.4417], ["Cl", "4e", 0.3726, 0.6151, 0.4226], ["Cl", "4e", 0.3777, -0.0074, 0.1754], ["Cl", "4e", 0.4748, 0.4986, 0.156]], "relaxed_in": "r²SCAN+rVV10", "starting_structure": "a measured one from the Crystallography Open Database"}, "ground_state": {"method": "r²SCAN+rVV10", "program": "our DFT code", "energy_above_hull_meV_per_atom": 128, "magnetic_order": "none"}, "notes_on_the_results": {"notes": ["The limits are from vacancies of C and Cl; interstitial C and Cl; the antisites C on Cl and Cl on C. Of the sites of C and Cl, only three each were calculated. Net charges are in brackets, with any spin. The elements' usual charges are no guide here, so each is taken with its electrons paired at growing charges of both signs, up to one that is too great for it, and beyond 4 only as far as its ions' full charges lead. Unpaired electrons are tried where one of those states has a level for them. A listed state needn't be the defect's stable one anywhere in the gap, and at a high charge may include carriers that the host traps beside it. A defect that rebuilds its bonds in a way that wasn't calculated may cost less, which would make a limit too hopeful. The supercell has 144 atoms, and its images lie 12.0 Å apart. There, at one mean-value k-point, away from Γ, VASP relaxed 149 defect structures with PBEsol, and then, with r²SCAN+rVV10, each defect's best at each charge that it held. A relaxation stops, often at its first step in the second functional, once it is predicted to gain under 4 meV more in the first or 8 meV in the second, and that gain is counted. One that runs out of steps may have up to 50 meV left. The size correction (after Kumagai and Oba) uses a static permittivity of 2.4 to 4.3 by axis.", "Aligned by the mean electrostatic potential, HSE06's valence-band top lies 0.35 eV below r²SCAN+rVV10's, and its conduction-band bottom 0.29 eV above r²SCAN+rVV10's, whose gap is 2.28 eV with the supercell's settings. The chemical potentials are bounded by the crystal's competing phases, calculated in our DFT code with r²SCAN+rVV10 at 0 K. Any lower form of its own formula is ignored. These energies put the crystal 128 meV per atom above its competing phases of other formulas, so it is taken as level with them, which narrows the chemical potentials' range or fixes them. No growth is in equilibrium with so unstable a crystal. Its own atoms' chemical potentials are on average 0.13 eV higher than those that are used, and one element's may be many times that, which could shift a limit either way.", "p-type limit: −1.21 eV, counted from the valence-band top into the gap, and so inside the band. Only with the Fermi level there would interstitial Cl (+) cost nothing. This is with chemical potentials, counted from the elements at 0 K, of 0.00 eV for C and −0.40 eV for Cl, in equilibrium with elemental C and solid C₂Cl₆ from the Materials Project.", "In that growth, with the Fermi level at the valence-band top, the formation energies, in the order in which the donors would pin it, are 1.21 eV for interstitial Cl (+), 4.61 eV for interstitial C (2+), 3.45 eV for interstitial C (+, spin 1/2), 3.46 eV for the Cl vacancy (+), 4.08 eV for C on Cl (+) and 4.18 eV for Cl on C (+). Where a defect costs more at a greater charge, by these energies it never takes that charge with the Fermi level in the gap. Interstitial Cl (+) has 1 C at 1.80 Å, and 3 Cl atoms have moved 0.7 to 0.9 Å off their sites.", "n-type limit: −0.05 eV, counted from the conduction-band bottom into the gap, and so inside the band. Only with the Fermi level there would the C vacancy (2−) cost nothing. In a gap this wide, the error in that edge leaves it open whether n-type doping is hindered. This is in the same growth.", "In that growth, with the Fermi level at the conduction-band bottom, the formation energies, in the order in which the acceptors would pin it, are 0.10 eV for the C vacancy (2−), 0.06 eV for the C vacancy (−, spin 1/2), 0.11 eV for interstitial Cl (−), 1.46 eV for the Cl vacancy (−), 5.36 eV for Cl on C (3−), 3.83 eV for Cl on C (2−, spin 1/2), 8.66 eV for interstitial C (4−), 4.37 eV for interstitial C (2−), 3.14 eV for interstitial C (−, spin 1/2), 3.15 eV for Cl on C (−) and 4.85 eV for C on Cl (−). Where a defect costs more at a greater charge, by these energies it never takes that charge with the Fermi level in the gap. Around the C vacancy (2−), one Cl atom nearby moves 1.4 Å away from the site, and then has 5 Cl at 2.76 to 3.28 Å, while 2 other Cl atoms move 0.9 to 1.0 Å towards the site, and two C have formed a bond of 1.41 Å.", "HSE06 often falls short in a gap this wide. DD-RSH-CAM, a hybrid whose exact exchange follows the crystal's screening in r²SCAN, puts the band edges 4.1 eV apart, by our DFT code and without spin–orbit coupling. With its edges in place of HSE06's, the same defects would give a p-type limit of −0.62 eV and an n-type limit of 0.55 eV. In our tests on four oxides and nitrides, published n-type limits lay within about 0.2 eV of DD-RSH-CAM's, and three p-type ones between the two hybrids'.", "The C vacancy (2+), the C vacancy (+), the Cl vacancy (3+), the Cl vacancy (2+), interstitial C (4+), interstitial C (3+), interstitial Cl (3+), interstitial Cl (2+), C on Cl (3+), C on Cl (2+), Cl on C (3+) and Cl on C (2+) are left out, since each doesn't hold that charge here, and takes electrons from the valence band or from distant atoms. The C vacancy (4−), the C vacancy (3−), the Cl vacancy (3−), the Cl vacancy (2−), interstitial C (3−), interstitial Cl (3−), interstitial Cl (2−), C on Cl (3−) and C on Cl (2−) are left out, since each doesn't hold that charge here, and gives electrons to the conduction band or to distant atoms. Whether a defect holds a charge was tested only in PBEsol or r²SCAN, so a state that is left out might be held with the Fermi level between r²SCAN's band edge and HSE06's. Both limits lie beyond r²SCAN's own band edges, so such a state could pin the Fermi level sooner. One of the runs for Cl on C (3+) gave no usable energy, so a cheaper form may have been missed. A hole or an electron in a wide orbital that is made of a band's own states is taken to move with that band's edge from r²SCAN to HSE06. The formation energies above include that change, which is 0.69 eV for the Cl vacancy (+), 0.69 eV for interstitial C (2+), 0.35 eV for interstitial C (+, spin 1/2), 0.57 eV for interstitial C (2−), 0.57 eV for interstitial C (4−), 0.57 eV for C on Cl (−) and 0.57 eV for Cl on C (3−). Far inside a band, a charge state that wasn't calculated can form first. So may one that the defect doesn't hold at the band's edge. Such a limit can therefore be too hopeful, by up to about 1 eV."]}, "run_times": {"this_property": ["Our DFT code, r²SCAN single point, 2 runs (72 atoms): 8 s (8 k-points) and 27 s (36 k-points) on 16 vCPUs (Intel Xeon).", "Our DFT code, r²SCAN single point with band energies, 4 runs (72 atoms): from 30 s (18 k-points, bands at 4 k-points) to 74 s (8 k-points, bands at 38 k-points) on 16 vCPUs, summing to 3.6 min.", "Our DFT code, HSE06 single point with band energies (72 atoms, 4 k-points, bands at 3 k-points): 4.3 min on 32 vCPUs (Intel Xeon).", "Our DFT code, r²SCAN DFPT Γ-point phonons, permittivity and Born charges with their ground state (72 atoms, 12 k-points, further k-points of its own for the field's response): 8.0 min on 16 vCPUs (Intel Xeon).", "pydefect, finite-size charge corrections, 166 runs: 2 to 4 s each on 4 vCPUs, summing to 7.3 min.", "Our DFT code, r²SCAN DFPT permittivity and Born charges with their ground state (72 atoms, 12 k-points, further k-points of its own for the field's response): 1.8 min on 16 vCPUs (Intel Xeon).", "Our DFT code, RPA@r²SCAN dielectric matrix at one q-point with its ground state (72 atoms, 2 k-points, 5,146 empty bands, 100 eV screening cutoff): 15 min on 16 vCPUs (Intel Xeon).", "Our DFT code, DD-RSH-CAM single point (72 atoms, 4 k-points): 4.0 min on 32 vCPUs (Intel Xeon).", "Our DFT code, DD-RSH-CAM's screened stand-in single point with band energies (72 atoms, 4 k-points, bands at 3 k-points): 8.7 min on 32 vCPUs (Intel Xeon).", "Its runs, timed or not, include those on the perfect crystal, and any on an element, but not those behind its hull of competing phases."]}}